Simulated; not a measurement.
{"material": "amorphous Al₀.₆Zr₀.₄O₁.₇ on Si", "family": "amorphous insulators on silicon, germanium and other cubic channels", "design": {"channel": "Si", "host": "Al", "guest": "Zr", "share": 0.4, "nitrogen": 0}, "what": "one periodic stack of amorphous Al₀.₆Zr₀.₄O₁.₇ and Si(001), with two interfaces", "formula": "Al28Zr19O96Si88", "method": "A stack is periodic, with two abrupt interfaces on Si(001), and has no native oxide, interlayer, hydrogen or fixed charge. The insulator has just enough extra anions to take the electrons of the faces' cut bonds. The insulator was melted and quenched between the faces by the learned potential PET-MAD, with every mass set to 25 u, under restraints that keep the channel whole, its back bonds free of anions, the anions apart and the film unpolarised. Then r²SCAN relaxed it for up to about eight steps at one k-point, with the channel's inner planes held, and lined up the two sides by the potentials at their atoms. The insulator's edges are medians over 6 cells of the glass alone, which PET-MAD quenched and r²SCAN relaxed. They are from PBE0 with 1/ε∞ of exact exchange, in one snapshot of PET-MAD's zero-point and 300 K vibrations. The channel's edges are HSE06's at r²SCAN's lattice, with the valence edge raised as spin–orbit coupling raises r²SCAN's. The code is our DFT code, but for the channel's lattice and spin–orbit shift and the glass's ε∞, which are VASP's.", "check_against_measurements": {"summary": "This method failed its check, against internal photoemission from one group on 12 channels and photoemission from seven groups on silicon. Between channels, a change in the insulator's conduction edge over the channel's valence edge was 0.68 eV off (root mean square), where 0.5 was allowed and predicting no change gives 0.70. A change of insulator was 0.69 eV off for electrons, against 0.64, and 0.87 for holes, against 0.92. Without silica, both were about twice as far off as predicting no change. Against internal photoemission, the conduction edges of insulators other than silica lay 0.5 eV too low on silicon, on average, and 0.5 eV too high on germanium. Barriers for holes were 0.7 eV too high on average, and Al₂O₃'s and HfO₂'s on silicon 0.9 to 2.3 eV too high. Nine of the alloy channels weren't compared, SiGe among them. The channel's gap, which the barrier for electrons subtracts, is unchecked, as are the density, the permittivity and the bonds.", "properties": {}}, "caveats": ["The potential feels no long-range field, and it sets where the ions near the interface end up, and so the interface's dipole. Melting eight pairs again in r²SCAN moved their mean barriers by up to 0.7 eV, and the standard errors leave that out.", "A stack has a gap if r²SCAN gives it over 0.3 eV at its one k-point. The others are averaged in, and the mean is unsound if they are the majority.", "By our own rule, a cell is partly crystallised if its cations' strongest Bragg peak is over half a perfect crystal's. Glassy ones have 0.15 to 0.4 of it, and some lie between.", "The hybrid's gaps of these glasses can miss those of real films by about 2 eV either way. Silica's is 9.9 eV against a measured 8.9 (Afanas'ev and Stesmans, 2000)."], "why_null": "On silicon, melts by this potential put the conduction edges of Al₂O₃, AlN and ZrO₂ 0.9 to 1.7 eV below those from internal photoemission, so such melts' barriers are left null where the cations are mostly Al or mostly Zr.", "against_photoemission": "This very pair wasn't compared. In the check's Al₂O₃ on Si, the insulator's conduction edge over the channel's valence edge is 1.37 eV below the median of 4 series of measurements (whose values span 0.6 eV), and the barrier for holes is 1.87 eV above the median of 6 series of measurements (whose values span 1.0 eV). This design may miss by another amount.", "this_stack": {"electron_barrier_ev": null, "hole_barrier_ev": null, "r2scan_gap_at_one_k_point_ev": 1.04}, "mean_of_all_stacks": {"electron_barrier_ev": null, "hole_barrier_ev": null, "percent_with_a_gap": 100.0}, "partly_crystallised": false, "strongest_bragg_peak_of_the_cations": 0.243, "mean_atom_of_the_channel_faces": {"bonds_to_insulator_anions": 2.0, "bonds_to_insulator_cations": 0.0, "bonds_along_the_face": 0.0, "share_with_under_four_bonds": 0.0}, "largest_force_left_ev_angstrom": 0.056, "quench_ps": 14.1, "structure_from_learned_potential": {"lattice_angstrom": [[10.88, 0.0, 0.0], [0.0, 10.88, 0.0], [0.0, 0.0, 30.913]], "sites_fractional": [["Si", 0.9818, 0.9849, 0.4357], ["Si", 0.2761, 0.2878, 0.4418], ["Si", 0.973, 0.4857, 0.4398], ["Si", 0.2546, 0.7784, 0.444], ["Si", 0.4756, 0.9762, 0.4417], ["Si", 0.7769, 0.2714, 0.4365], ["Si", 0.4846, 0.498, 0.4428], ["Si", 0.7652, 0.7858, 0.4419], ["Si", 0.1248, 0.3829, 0.3978], ["Si", 0.3754, 0.1314, 0.3995], ["Si", 0.1238, 0.8761, 0.3943], ["Si", 0.3683, 0.6328, 0.3995], ["Si", 0.6245, 0.3825, 0.3983], ["Si", 0.8785, 0.1292, 0.3926], ["Si", 0.6206, 0.8792, 0.3959], ["Si", 0.8665, 0.6311, 0.3982], ["Si", 0.0071, 0.2537, 0.3516], ["Si", 0.2518, 0.0051, 0.3531], ["Si", 0.9984, 0.7476, 0.3525], ["Si", 0.2506, 0.505, 0.3531], ["Si", 0.5028, 0.2515, 0.3538], ["Si", 0.7482, 0.0023, 0.3516], ["Si", 0.4985, 0.7489, 0.353], ["Si", 0.7483, 0.5034, 0.3527], ["Si", 0.125, 0.125, 0.308], ["Si", 0.375, 0.375, 0.308], ["Si", 0.125, 0.625, 0.308], ["Si", 0.375, 0.875, 0.308], ["Si", 0.625, 0.125, 0.308], ["Si", 0.875, 0.375, 0.308], ["Si", 0.625, 0.625, 0.308], ["Si", 0.875, 0.875, 0.308], ["Si", 0.0, 0.0, 0.264], ["Si", 0.25, 0.25, 0.264], ["Si", 0.0, 0.5, 0.264], ["Si", 0.25, 0.75, 0.264], ["Si", 0.5, 0.0, 0.264], ["Si", 0.75, 0.25, 0.264], ["Si", 0.5, 0.5, 0.264], ["Si", 0.75, 0.75, 0.264], ["Si", 0.125, 0.375, 0.22], ["Si", 0.375, 0.125, 0.22], ["Si", 0.125, 0.875, 0.22], ["Si", 0.375, 0.625, 0.22], ["Si", 0.625, 0.375, 0.22], ["Si", 0.875, 0.125, 0.22], ["Si", 0.625, 0.875, 0.22], ["Si", 0.875, 0.625, 0.22], ["Si", 0.0, 0.25, 0.176], ["Si", 0.25, 0.0, 0.176], ["Si", 0.0, 0.75, 0.176], ["Si", 0.25, 0.5, 0.176], ["Si", 0.5, 0.25, 0.176], ["Si", 0.75, 0.0, 0.176], ["Si", 0.5, 0.75, 0.176], ["Si", 0.75, 0.5, 0.176], ["Si", 0.125, 0.125, 0.132], ["Si", 0.375, 0.375, 0.132], ["Si", 0.125, 0.625, 0.132], ["Si", 0.375, 0.875, 0.132], ["Si", 0.625, 0.125, 0.132], ["Si", 0.875, 0.375, 0.132], ["Si", 0.625, 0.625, 0.132], ["Si", 0.875, 0.875, 0.132], ["Si", 0.9993, 0.0026, 0.0885], ["Si", 0.2567, 0.2452, 0.089], ["Si", 0.0066, 0.4947, 0.088], ["Si", 0.2555, 0.7467, 0.0865], ["Si", 0.503, 0.9969, 0.0855], ["Si", 0.7535, 0.2465, 0.0863], ["Si", 0.5012, 0.4998, 0.0866], ["Si", 0.7486, 0.7509, 0.0879], ["Si", 0.1403, 0.3724, 0.0447], ["Si", 0.3762, 0.1224, 0.0423], ["Si", 0.1296, 0.8795, 0.0471], ["Si", 0.3831, 0.6275, 0.0393], ["Si", 0.6275, 0.3708, 0.0432], ["Si", 0.8833, 0.1273, 0.0405], ["Si", 0.6286, 0.8741, 0.0394], ["Si", 0.8793, 0.6223, 0.0476], ["Si", 0.039, 0.2331, 0.9995], ["Si", 0.2305, 0.0147, 0.9991], ["Si", 0.9901, 0.7659, 0.0071], ["Si", 0.2826, 0.4747, 0.998], ["Si", 0.4851, 0.2634, 0.9987], ["Si", 0.7834, 0.9742, 0.9978], ["Si", 0.5337, 0.7241, 0.9923], ["Si", 0.7412, 0.5158, 0.003], ["O", 0.6806, 0.6162, 0.882], ["O", 0.4291, 0.0203, 0.6174], ["O", 0.9386, 0.0095, 0.6645], ["O", 0.2436, 0.6292, 0.694], ["O", 0.4572, 0.7845, 0.5366], ["O", 0.8703, 0.986, 0.5409], ["Al", 0.771, 0.7313, 0.8577], ["Al", 0.5339, 0.3108, 0.5747], ["Al", 0.8397, 0.0362, 0.7082], ["O", 0.4716, 0.5252, 0.8856], ["O", 0.3494, 0.3825, 0.7936], ["O", 0.7173, 0.0207, 0.7896], ["O", 0.2027, 0.0991, 0.6882], ["Al", 0.6148, 0.9836, 0.8318], ["O", 0.2648, 0.0048, 0.8682], ["O", 0.0522, 0.7096, 0.9644], ["O", 0.8637, 0.5208, 0.6006], ["Al", 0.8009, 0.9472, 0.8994], ["O", 0.5375, 0.2002, 0.9555], ["Al", 0.9571, 0.843, 0.6651], ["O", 0.0051, 0.5541, 0.8982], ["O", 0.5005, 0.9446, 0.7898], ["Al", 0.5336, 0.2089, 0.9001], ["O", 0.6578, 0.4118, 0.5717], ["O", 0.8793, 0.7941, 0.8968], ["Al", 0.6727, 0.3093, 0.7801], ["O", 0.0697, 0.6421, 0.7576], ["O", 0.9104, 0.3578, 0.8801], ["Zr", 0.3705, 0.1668, 0.6588], ["O", 0.9428, 0.9752, 0.7493], ["Zr", 0.4437, 0.6488, 0.669], ["O", 0.6883, 0.3876, 0.7304], ["O", 0.6406, 0.9375, 0.5638], ["O", 0.0014, 0.319, 0.9595], ["O", 0.2869, 0.1459, 0.78], ["O", 0.7514, 0.0058, 0.9479], ["Al", 0.2766, 0.8819, 0.907], ["O", 0.7347, 0.3474, 0.6524], ["Al", 0.0836, 0.6522, 0.5183], ["O", 0.2846, 0.9392, 0.9581], ["O", 0.0567, 0.7189, 0.6448], ["O", 0.23, 0.2555, 0.6254], ["Al", 0.9282, 0.4336, 0.9312], ["O", 0.1412, 0.5613, 0.5627], ["Al", 0.1951, 0.7728, 0.6752], ["O", 0.7447, 0.1909, 0.5777], ["Zr", 0.2444, 0.4358, 0.5981], ["O", 0.5125, 0.1766, 0.5421], ["O", 0.5383, 0.7099, 0.8256], ["O", 0.3894, 0.2698, 0.8822], ["Al", 0.8267, 0.3165, 0.6984], ["O", 0.6224, 0.4476, 0.8097], ["O", 0.8761, 0.8853, 0.4507], ["O", 0.6035, 0.5556, 0.6456], ["O", 0.0479, 0.0407, 0.4783], ["O", 0.0148, 0.2231, 0.5739], ["Zr", 0.7097, 0.0842, 0.5289], ["O", 0.9383, 0.2587, 0.6549], ["O", 0.2359, 0.2408, 0.49], ["Al", 0.7983, 0.2494, 0.8683], ["Al", 0.4671, 0.9219, 0.6603], ["O", 0.7995, 0.2553, 0.8106], ["Al", 0.1136, 0.933, 0.8423], ["O", 0.6363, 0.616, 0.9915], ["O", 0.698, 0.9577, 0.7072], ["O", 0.8671, 0.7694, 0.7079], ["Al", 0.0388, 0.3428, 0.756], ["O", 0.2857, 0.0659, 0.5416], ["O", 0.3852, 0.3694, 0.9812], ["Zr", 0.0859, 0.0783, 0.5394], ["Zr", 0.3774, 0.8207, 0.811], ["O", 0.8163, 0.6935, 0.805], ["Al", 0.3527, 0.2113, 0.5283], ["Al", 0.0198, 0.717, 0.9103], ["Zr", 0.895, 0.086, 0.8016], ["O", 0.6561, 0.3181, 0.8852], ["O", 0.1621, 0.3207, 0.8756], ["O", 0.0839, 0.4823, 0.6356], ["Al", 0.3988, 0.2564, 0.7623], ["O", 0.3412, 0.8186, 0.6611], ["O", 0.3663, 0.5373, 0.6252], ["Zr", 0.9436, 0.7744, 0.7702], ["O", 0.7984, 0.4751, 0.9572], ["Al", 0.6983, 0.5478, 0.598], ["Zr", 0.8049, 0.8243, 0.5664], ["Zr", 0.2496, 0.1782, 0.8456], ["Zr", 0.4549, 0.9562, 0.5503], ["Al", 0.5803, 0.6918, 0.5176], ["O", 0.0324, 0.1846, 0.7561], ["O", 0.4728, 0.5253, 0.7173], ["O", 0.1049, 0.8732, 0.7047], ["O", 0.4988, 0.2812, 0.6299], ["Zr", 0.8494, 0.3205, 0.5996], ["O", 0.7077, 0.7651, 0.4902], ["O", 0.2133, 0.5402, 0.8504], ["O", 0.186, 0.7424, 0.4889], ["O", 0.3798, 0.79, 0.876], ["O", 0.5571, 0.0882, 0.8665], ["O", 0.2386, 0.5155, 0.9492], ["Zr", 0.5674, 0.3937, 0.6796], ["O", 0.9641, 0.8933, 0.8224], ["O", 0.0795, 0.0931, 0.8299], ["Al", 0.5179, 0.6904, 0.888], ["O", 0.8192, 0.8152, 0.631], ["O", 0.6762, 0.6747, 0.5647], ["Zr", 0.143, 0.0327, 0.7458], ["O", 0.057, 0.4219, 0.8037], ["O", 0.1699, 0.4142, 0.731], ["O", 0.02, 0.5474, 0.4835], ["O", 0.5529, 0.1972, 0.7697], ["O", 0.0956, 0.9993, 0.5965], ["O", 0.414, 0.2864, 0.7065], ["O", 0.9362, 0.4191, 0.7207], ["O", 0.8769, 0.3749, 0.4525], ["O", 0.7989, 0.179, 0.7269], ["Zr", 0.0704, 0.1373, 0.6379], ["O", 0.3722, 0.3526, 0.5576], ["Zr", 0.3061, 0.441, 0.8961], ["Al", 0.0507, 0.4356, 0.8592], ["O", 0.7364, 0.1935, 0.4784], ["O", 0.362, 0.8818, 0.4541], ["Al", 0.5885, 0.0351, 0.7469], ["O", 0.5366, 0.0055, 0.489], ["O", 0.2042, 0.8934, 0.7929], ["O", 0.5359, 0.5679, 0.4852], ["O", 0.3869, 0.386, 0.4544], ["O", 0.8378, 0.0881, 0.8698], ["O", 0.5078, 0.7479, 0.9417], ["Al", 0.6191, 0.4706, 0.8673], ["Al", 0.7079, 0.7995, 0.6883], ["O", 0.469, 0.0327, 0.7027], ["O", 0.8881, 0.8672, 0.9916], ["O", 0.1307, 0.8223, 0.8868], ["O", 0.6878, 0.8734, 0.8648], ["Al", 0.0117, 0.605, 0.5999], ["O", 0.1325, 0.1221, 0.9823], ["O", 0.3607, 0.664, 0.7766], ["Zr", 0.5597, 0.6025, 0.7724], ["Zr", 0.2322, 0.5222, 0.7852], ["Zr", 0.0759, 0.5413, 0.6972], ["O", 0.5692, 0.7993, 0.6559], ["O", 0.9689, 0.7172, 0.5558], ["O", 0.6284, 0.7113, 0.7298]]}, "structure_after_r2scan": {"lattice_angstrom": [[10.88, 0.0, 0.0], [0.0, 10.88, 0.0], [0.0, 0.0, 30.913]], "sites_fractional": [["Si", 0.9789, 0.9812, 0.436], ["Si", 0.2691, 0.2833, 0.4403], ["Si", 0.969, 0.482, 0.4385], ["Si", 0.255, 0.7736, 0.442], ["Si", 0.4719, 0.9745, 0.4409], ["Si", 0.7729, 0.27, 0.4355], ["Si", 0.4787, 0.4881, 0.4417], ["Si", 0.7624, 0.7829, 0.4395], ["Si", 0.1209, 0.3814, 0.397], ["Si", 0.3714, 0.1288, 0.3993], ["Si", 0.1221, 0.8748, 0.3945], ["Si", 0.3663, 0.6269, 0.399], ["Si", 0.6216, 0.3797, 0.3977], ["Si", 0.8758, 0.1266, 0.3933], ["Si", 0.618, 0.8796, 0.3953], ["Si", 0.864, 0.6282, 0.3974], ["Si", 0.0043, 0.2502, 0.3513], ["Si", 0.2496, 0.0024, 0.3525], ["Si", 0.9969, 0.7465, 0.3522], ["Si", 0.2488, 0.5022, 0.3522], ["Si", 0.5002, 0.2495, 0.3533], ["Si", 0.7475, 0.0012, 0.3512], ["Si", 0.4968, 0.7462, 0.3528], ["Si", 0.7461, 0.501, 0.352], ["Si", 0.125, 0.125, 0.308], ["Si", 0.375, 0.375, 0.308], ["Si", 0.125, 0.625, 0.308], ["Si", 0.375, 0.875, 0.308], ["Si", 0.625, 0.125, 0.308], ["Si", 0.875, 0.375, 0.308], ["Si", 0.625, 0.625, 0.308], ["Si", 0.875, 0.875, 0.308], ["Si", 0.0, 0.0, 0.264], ["Si", 0.25, 0.25, 0.264], ["Si", 0.0, 0.5, 0.264], ["Si", 0.25, 0.75, 0.264], ["Si", 0.5, 0.0, 0.264], ["Si", 0.75, 0.25, 0.264], ["Si", 0.5, 0.5, 0.264], ["Si", 0.75, 0.75, 0.264], ["Si", 0.125, 0.375, 0.22], ["Si", 0.375, 0.125, 0.22], ["Si", 0.125, 0.875, 0.22], ["Si", 0.375, 0.625, 0.22], ["Si", 0.625, 0.375, 0.22], ["Si", 0.875, 0.125, 0.22], ["Si", 0.625, 0.875, 0.22], ["Si", 0.875, 0.625, 0.22], ["Si", 0.0, 0.25, 0.176], ["Si", 0.25, 0.0, 0.176], ["Si", 0.0, 0.75, 0.176], ["Si", 0.25, 0.5, 0.176], ["Si", 0.5, 0.25, 0.176], ["Si", 0.75, 0.0, 0.176], ["Si", 0.5, 0.75, 0.176], ["Si", 0.75, 0.5, 0.176], ["Si", 0.125, 0.125, 0.132], ["Si", 0.375, 0.375, 0.132], ["Si", 0.125, 0.625, 0.132], ["Si", 0.375, 0.875, 0.132], ["Si", 0.625, 0.125, 0.132], ["Si", 0.875, 0.375, 0.132], ["Si", 0.625, 0.625, 0.132], ["Si", 0.875, 0.875, 0.132], ["Si", 0.9977, 0.0033, 0.0889], ["Si", 0.2557, 0.2458, 0.0893], ["Si", 0.0054, 0.4954, 0.0885], ["Si", 0.2548, 0.747, 0.0872], ["Si", 0.5021, 0.9974, 0.0859], ["Si", 0.7521, 0.2471, 0.0865], ["Si", 0.5009, 0.4997, 0.0869], ["Si", 0.7483, 0.7504, 0.0879], ["Si", 0.1364, 0.3718, 0.0454], ["Si", 0.3742, 0.1222, 0.0426], ["Si", 0.1273, 0.8783, 0.0482], ["Si", 0.3808, 0.6269, 0.0399], ["Si", 0.6252, 0.3705, 0.0431], ["Si", 0.8797, 0.1268, 0.0406], ["Si", 0.6259, 0.8734, 0.0398], ["Si", 0.8781, 0.6207, 0.0474], ["Si", 0.0359, 0.2317, 0.0009], ["Si", 0.2266, 0.0141, 0.0012], ["Si", 0.9882, 0.7661, 0.0081], ["Si", 0.2783, 0.4742, 0.0], ["Si", 0.4807, 0.2644, 0.9994], ["Si", 0.7807, 0.9722, 0.9989], ["Si", 0.5316, 0.7222, 0.9941], ["Si", 0.739, 0.5149, 0.0034], ["O", 0.6784, 0.6143, 0.8823], ["O", 0.4273, 0.0141, 0.6198], ["O", 0.9342, 0.9909, 0.6624], ["O", 0.234, 0.623, 0.6906], ["O", 0.4475, 0.777, 0.5351], ["O", 0.8469, 0.9763, 0.5323], ["Al", 0.7726, 0.727, 0.8588], ["Al", 0.529, 0.3153, 0.5745], ["Al", 0.8344, 0.0245, 0.7064], ["O", 0.4712, 0.5181, 0.8893], ["O", 0.3762, 0.4164, 0.7852], ["O", 0.7149, 0.0219, 0.7914], ["O", 0.1964, 0.0933, 0.6874], ["Al", 0.6141, 0.9822, 0.8334], ["O", 0.2621, 0.0034, 0.872], ["O", 0.0516, 0.7103, 0.9653], ["O", 0.8572, 0.5254, 0.5989], ["Al", 0.796, 0.9443, 0.9006], ["O", 0.5341, 0.201, 0.9564], ["Al", 0.9209, 0.8279, 0.6558], ["O", 0.0026, 0.5526, 0.8988], ["O", 0.5002, 0.9407, 0.7921], ["Al", 0.5319, 0.206, 0.901], ["O", 0.6604, 0.4055, 0.5712], ["O", 0.8783, 0.7944, 0.8975], ["Al", 0.6711, 0.3064, 0.7813], ["O", 0.0652, 0.634, 0.7557], ["O", 0.9099, 0.3549, 0.8806], ["Zr", 0.3692, 0.1632, 0.6586], ["O", 0.9367, 0.9706, 0.7479], ["Zr", 0.4216, 0.6382, 0.6624], ["O", 0.6808, 0.3798, 0.7305], ["O", 0.6292, 0.9363, 0.5632], ["O", 0.9976, 0.3163, 0.9603], ["O", 0.2829, 0.1698, 0.7844], ["O", 0.7463, 0.0031, 0.9489], ["Al", 0.2731, 0.8786, 0.9096], ["O", 0.736, 0.3542, 0.6518], ["Al", 0.0819, 0.6486, 0.5154], ["O", 0.2803, 0.9359, 0.9605], ["O", 0.046, 0.7227, 0.6445], ["O", 0.2267, 0.2489, 0.6261], ["Al", 0.9254, 0.4309, 0.9319], ["O", 0.1325, 0.5581, 0.561], ["Al", 0.1826, 0.7712, 0.6759], ["O", 0.7616, 0.1847, 0.5768], ["Zr", 0.2256, 0.4216, 0.5927], ["O", 0.5193, 0.1835, 0.5411], ["O", 0.5205, 0.6923, 0.8281], ["O", 0.3884, 0.2687, 0.8824], ["Al", 0.8236, 0.3072, 0.6967], ["O", 0.6206, 0.441, 0.8122], ["O", 0.8772, 0.8765, 0.4507], ["O", 0.5885, 0.5505, 0.6404], ["O", 0.0441, 0.0396, 0.4793], ["O", 0.0299, 0.2475, 0.5721], ["Zr", 0.7005, 0.0855, 0.5275], ["O", 0.9328, 0.2476, 0.6528], ["O", 0.2282, 0.2373, 0.4903], ["Al", 0.7987, 0.2456, 0.8684], ["Al", 0.4567, 0.9141, 0.6634], ["O", 0.8003, 0.2522, 0.8104], ["Al", 0.1136, 0.9346, 0.8443], ["O", 0.6363, 0.6165, 0.9913], ["O", 0.6889, 0.9501, 0.7124], ["O", 0.8499, 0.767, 0.7048], ["Al", 0.036, 0.3342, 0.7573], ["O", 0.2974, 0.0727, 0.5398], ["O", 0.3794, 0.3694, 0.9805], ["Zr", 0.1081, 0.1081, 0.5328], ["Zr", 0.3762, 0.8174, 0.8133], ["O", 0.8357, 0.6924, 0.8083], ["Al", 0.365, 0.2148, 0.5232], ["Al", 0.0178, 0.7156, 0.9115], ["Zr", 0.8947, 0.0794, 0.8018], ["O", 0.6564, 0.3128, 0.886], ["O", 0.1605, 0.3197, 0.8796], ["O", 0.0717, 0.4803, 0.6338], ["Al", 0.3996, 0.2667, 0.7628], ["O", 0.3277, 0.8133, 0.6573], ["O", 0.3454, 0.5221, 0.6209], ["Zr", 0.9448, 0.7729, 0.7681], ["O", 0.7941, 0.4725, 0.9572], ["Al", 0.6925, 0.5479, 0.5953], ["Zr", 0.7968, 0.8144, 0.5544], ["Zr", 0.2431, 0.1745, 0.8497], ["Zr", 0.4516, 0.9477, 0.5499], ["Al", 0.5691, 0.6851, 0.5144], ["O", 0.0276, 0.1764, 0.7583], ["O", 0.4672, 0.5299, 0.7116], ["O", 0.1194, 0.864, 0.7149], ["O", 0.4975, 0.2781, 0.6293], ["Zr", 0.8498, 0.3234, 0.5975], ["O", 0.7005, 0.759, 0.4879], ["O", 0.2134, 0.5315, 0.8509], ["O", 0.1877, 0.7349, 0.4868], ["O", 0.3748, 0.7871, 0.878], ["O", 0.5536, 0.0817, 0.8691], ["O", 0.2319, 0.5172, 0.9513], ["Zr", 0.5667, 0.3936, 0.678], ["O", 0.9708, 0.8932, 0.8199], ["O", 0.0735, 0.0951, 0.8353], ["Al", 0.5124, 0.6846, 0.89], ["O", 0.8129, 0.799, 0.6173], ["O", 0.6621, 0.6671, 0.5605], ["Zr", 0.1428, 0.0262, 0.7455], ["O", 0.0579, 0.4135, 0.8049], ["O", 0.1669, 0.4077, 0.7322], ["O", 0.0191, 0.5397, 0.4825], ["O", 0.5489, 0.1962, 0.772], ["O", 0.0926, 0.0143, 0.5878], ["O", 0.417, 0.2819, 0.7063], ["O", 0.9342, 0.4061, 0.7206], ["O", 0.8738, 0.3716, 0.4526], ["O", 0.7926, 0.1691, 0.7231], ["Zr", 0.0676, 0.1322, 0.6345], ["O", 0.3694, 0.3501, 0.5559], ["Zr", 0.3046, 0.4369, 0.9005], ["Al", 0.0512, 0.4327, 0.8606], ["O", 0.7274, 0.1947, 0.4775], ["O", 0.3618, 0.8768, 0.4536], ["Al", 0.5819, 0.0361, 0.7493], ["O", 0.5292, 0.0051, 0.4891], ["O", 0.2107, 0.905, 0.7959], ["O", 0.5277, 0.5573, 0.4847], ["O", 0.3842, 0.3738, 0.457], ["O", 0.8331, 0.0833, 0.8702], ["O", 0.5023, 0.7451, 0.9432], ["Al", 0.6188, 0.4667, 0.8697], ["Al", 0.6827, 0.7874, 0.7045], ["O", 0.46, 0.0271, 0.7053], ["O", 0.8867, 0.867, 0.9918], ["O", 0.1281, 0.82, 0.8874], ["O", 0.6863, 0.8678, 0.8646], ["Al", 0.0035, 0.6069, 0.5968], ["O", 0.1295, 0.1211, 0.9834], ["O", 0.3429, 0.6687, 0.7757], ["Zr", 0.5271, 0.5773, 0.7756], ["Zr", 0.2219, 0.5247, 0.7854], ["Zr", 0.0722, 0.5282, 0.6958], ["O", 0.5559, 0.7874, 0.6678], ["O", 0.967, 0.714, 0.5513], ["O", 0.6302, 0.6932, 0.7455]]}, "definitions": "The barrier for holes is the channel's valence edge less the insulator's, and that for electrons is the insulator's conduction edge less the channel's. By our own rule, the glass's valence edge passes over one filled level for every 20 anions, which in oxides usually puts it 0.2 to 0.7 eV under the highest, and with nitrogen can put it further. Its conduction edge passes over up to as many empty levels that are spread over fewer than ten atoms.", "run_times": ["r²SCAN and HSE06 on the channel's crystal in our DFT code (8 atoms): 26 s on 16 vCPUs (Intel Xeon).", "melt, quench and vibrations of the glass with PET-MAD, 6 runs (108 atoms): 985 to 3,198 s each on 4 vCPUs (AMD EPYC, Intel Xeon).", "r²SCAN relaxation of the glass in our DFT code, 6 runs (108 atoms): 69 to 282 s each on 16 vCPUs (AMD EPYC, Intel Xeon).", "levels of the glass in our DFT code, once with HSE06 and twice with dielectric-dependent PBE0, 6 runs (108 atoms): 236 to 320 s each on 16 vCPUs (AMD EPYC).", "melt and quench of the insulator on the channel with PET-MAD, 10 runs (231 atoms): 804 to 1,503 s each on 16 vCPUs (AMD EPYC, Intel Xeon).", "r²SCAN relaxation of the stack in our DFT code, 10 runs (231 atoms): 102 to 413 s each on 16 vCPUs (AMD EPYC, Intel Xeon)."]}